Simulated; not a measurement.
{"formula": "Mn2AsO6", "space_group": "P321", "property": "magnetic moments under pressure", "method": {"name": "r²SCAN+U (U = 1.7 eV on Mn), from cells of slightly less and more volume with the shape and atoms relaxed, at 0 K", "program": "dft", "known_error": "In our tests of r²SCAN on three strongly magnetic metals, the net moment's fall with pressure was within 12% of the measured one in two of them, but three times too small in YFe₂, and in 29 crystals whose d ln m/d ln V was 1 or more, another meta-GGA found no magnetic order in half, and typically differed by a factor of two in the rest."}, "notes": ["The remaining notes are on the crystal's structure and ground state.", "r²SCAN+U can choose the wrong magnetic order, or give one to a crystal that really has none."], "caution": "Some of these results are doubtful; see the notes after them.", "structure": {"cell": {"a": 8.222, "c": 4.443}, "sites": [["Mn", "3e", 0.3555, 0, 0], ["Mn", "3f", 0.687, 0, 0.5], ["As", "1a", 0, 0, 0], ["As", "2d", "1/3", "2/3", 0.486], ["O", "6g", 0.098, 0.2147, 0.2261], ["O", "6g", 0.1187, 0.5799, 0.2582], ["O", "6g", 0.2255, 0.7718, 0.7078]], "relaxed_in": "r²SCAN+U (U = 1.7 eV on Mn)", "starting_structure": "a calculated one from the Alexandria database"}, "values": {"hydrostatic_bulk_modulus_GPa": 195}, "ground_state": {"method": "r²SCAN+U", "program": "dft", "energy_above_hull_meV_per_atom": 16, "magnetic_order": "ferromagnetic", "kind_of_order_is_decided_in_this_method": false}, "notes_on_the_results": {"notes": ["With 2% less and more volume (steps of 0.02 in ln V), and the shape and atoms relaxed, in the same magnetic order, the pressure changes by +4.11 and −3.68 GPa, which is a bulk modulus of 195 GPa. Each 1% of volume changes a by 0.26% and c by 0.48%.", "The integral of the spin density's size, which is 0.86 μB per atom, changes by −0.78% when squeezed and by +0.85% when stretched, so d ln m/d ln V is 0.41. The net moment doesn't change.", "Its elastic constants didn't settle whether the structure is mechanically stable, and these results are for it with its symmetry kept.", "The remaining notes are on the crystal's structure and ground state.", "The search of magnetic orders also led to another form, with space group C2 and 9.61 Å³ per atom, which is 3 meV per atom lower.", "The magnetic order is undecided, since the lowest states are too close to rank with confidence.", "The crystal comes out as a metal with its U, which suits insulators: a U favours moments, and an order of charges or orbitals that would open a gap can be missed."]}, "run_times": {"this_property": ["r²SCAN+U relaxation in a fixed cell, 5 runs (27 atoms, 360 k-points, spin-polarised): from 67 s (2 steps) to 2.5 min (5 steps) on 16 vCPUs (AMD EPYC), summing to 8.4 min."]}}